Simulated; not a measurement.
{"formula": "Cu2MnSiS4", "space_group": "Pmn2_1", "property": "surface energy and band edges", "of": {"face": "(1 2 0)", "termination": "CuS, with MnS at 0.30 Å and S at 1.35 Å beneath it as cut"}, "method": {"name": "r²SCAN on a slab, with HSE06 for the band edges that are marked so", "program": "dft", "known_error": "Magnets with a gap are untested, and on ten faces of other crystals ionisation energies were on average 0.8 eV too low in r²SCAN and 0.4 eV off in HSE06, and up to 1.7 and 1.1 too low."}, "notes": ["The slab was started in the crystal's magnetic order, and no other was tried at the face.", "The moments are sizes, for each element's outermost atoms, however deep those lie. Each is within a sphere whose radius is about 0.4 of its atom's shortest bond, so a change in that bond at the face changes the value by that alone.", "The cut isn't flat, but goes round some atoms.", "The cut breaks 8.0 Cu–S (2.30 to 2.32 Å) and 2.0 Mn–S (2.44 Å) bonds per nm², for the two new faces together.", "The slab's atoms weren't shaken in DFT, so any distortion that orders the orbitals at the face may have been missed. In our tests with a U on six faces whose ions have a choice of orbitals, shaking lowered two surface energies, by 12 and 23%.", "The slab is bare and stoichiometric. A learned potential (PET-OMat) chose its cut and starting positions, from which r²SCAN relaxed it, with its middle held. A reconstruction may have been missed.", "The remaining notes are on the crystal's structure and ground state.", "r²SCAN can choose the wrong magnetic order, or give one to a crystal that really has none."], "caution": "The crystal's structure or ground state is in some doubt; see the notes after the results.", "structure": {"cell": {"a": 7.49, "b": 6.38, "c": 6.16}, "sites": [["Cu", "4b", 0.2485, 0.1764, 0], ["Mn", "2a", 0, 0.3441, 0.4913], ["Si", "2a", 0, 0.6762, 0.9909], ["S", "2a", 0, 0.3569, 0.8838], ["S", "2a", 0, 0.6904, 0.3388], ["S", "4b", 0.2312, 0.8364, 0.8696]], "relaxed_in": "r²SCAN", "starting_structure": "a calculated one from the Materials Project", "slab": {"atoms": 192, "thickness_A": 17.6, "surface_cell": {"a": 12.32, "b": 16.28, "gamma": 90.0}}}, "values": {"surface_energy_J_per_m2": 0.34, "ionisation_energy_eV": 5.18, "electron_affinity_eV": 3.52, "ionisation_energy_hse06_eV": 5.82, "electron_affinity_hse06_eV": 2.94, "gap_at_face_eV": 1.66, "tensile_surface_stress_averaged_over_directions_N_per_m": -0.1, "outer_atoms_move_out_from_slab_middle_A": {"Cu": -0.54, "S": 0.02}, "moment_within_spheres_of_topmost_atoms_μB": {"Mn": 4.14}, "their_moment_within_spheres_in_the_crystal_μB": {"Mn": 4.17}}, "ground_state": {"method": "r²SCAN", "program": "dft", "energy_above_hull_meV_per_atom": 0, "magnetic_order": "antiferromagnetic"}, "notes_on_the_results": {"notes": ["The remaining notes are on the crystal's structure and ground state.", "Without a U, the gap in r²SCAN of a compound with moments on an open d shell can be several times too narrow."]}, "run_times": {"this_property": ["The learned potential PET-OMat, first guess at the structure, which DFT may not use (32 atoms): 9 s on 4 vCPUs (Intel Xeon).", "The learned potential PET-OMat, screening and relaxations of candidate slabs, 5 runs: from 11 s (at most 96 atoms) to 8.2 min (at most 197 atoms, 7 faces) on 16 vCPUs, summing to 18 min.", "r²SCAN relaxation in a fixed cell, 6 runs (spin-polarised, cell with vacuum): from 55 s (64 atoms, 4 k-points, 5 steps) to 8.8 min (192 atoms, 2 k-points, 5 steps) on 16 vCPUs (AMD EPYC), summing to 21 min.", "r²SCAN single point, 12 runs (spin-polarised): from 25 s (32 atoms, 20 k-points) to 6.0 min (192 atoms, 4 k-points, cell with vacuum) on 16 vCPUs (AMD EPYC), summing to 24 min.", "r²SCAN single point with band energies, 4 runs (spin-polarised): from 16 s (32 atoms, 16 k-points, bands at 1 k-point) to 26 min (192 atoms, 4 k-points, bands at 14 k-points, cell with vacuum) on 16 vCPUs (AMD EPYC), summing to 47 min.", "HSE06 single point (32 atoms, 16 k-points, spin-polarised): 48 s on 32 vCPUs (AMD EPYC).", "HSE06 single point, 2 runs (spin-polarised, cell with vacuum): 16 min (128 atoms, 1 k-point) and 68 min (64 atoms, 4 k-points) on 32 vCPUs (AMD EPYC).", "HSE06 single point, out of memory (96 atoms, 4 k-points, spin-polarised, cell with vacuum): 16 s on 16 vCPUs (AMD EPYC).", "Together these used 74 vCPU-hours.", "These runs were for 3 cuts of its faces together."]}}